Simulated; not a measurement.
{"formula": "C15H9ClO", "space_group": "P2_1", "property": "refractive index and optical absorption", "method": {"name": "r²SCAN+rVV10 by independent particles, moved to HSE06's gap, without excitons, local fields, phonons or spin–orbit coupling", "program": "dft", "known_error": "In our tests on three crystals of molecules or rare-gas atoms the refractive index was 6 to 9% too high, partly because their relaxed cells are denser than the measured ones."}, "notes": ["Local fields, which are strong in a molecule or a molecular ion, would lower the index most along its bonds, and can halve the birefringence, though they hardly changed a carbonate's.", "The onsets rest on HSE06's gap, which is too narrow in such crystals, and leave out excitons, which lower a real edge and so take back much of that error, or reverse it. In our two tests, that gap lay 0.3 and 0.4 eV above the measured edge of absorption.", "Coordinates of k are in the reciprocal axes of the conventional cell."], "caution": "The crystal's structure or ground state is in some doubt; see the notes after the results.", "values": {"refractive_index_at_long_wavelengths": 1.96, "electronic_permittivity": 3.84, "refractive_index_at_589_nm": 2.1, "refractive_index_at_589_nm_by_polarisation": {"at 23° from a": 1.63, "along b": 2.19, "at 24° from c": 2.4}, "birefringence_at_long_wavelengths": 0.581, "birefringence_at_589_nm": 0.767, "abbe_number": null, "onset_of_direct_absorption_at_1_per_μm_eV": 2.47, "onset_above_band_gap_eV": 0.01, "onset_of_direct_absorption_at_10_per_μm_eV": 3.18, "direct_absorption_at_589_nm_per_μm": 0, "efficiency_of_an_ideal_solar_cell_0.5_μm_thick_by_direct_absorption_percent": 12.6}, "structure": {"cell": {"a": 3.763, "b": 10.383, "c": 13.434, "beta": 90.79}, "sites": [["C", "2a", 0.0373, 0, 0.2967], ["C", "2a", 0.0496, 0.1418, 0.3139], ["C", "2a", 0.0587, 0.7226, 0.8585], ["C", "2a", 0.0656, 0.733, 0.3116], ["C", "2a", 0.082, 0.2914, 0.772], ["C", "2a", 0.0775, 0.7397, 0.7553], ["C", "2a", 0.1002, 0.4262, 0.7804], ["C", "2a", 0.1767, 0.8174, 0.9238], ["C", "2a", 0.1868, 0.9398, 0.3808], ["C", "2a", 0.1972, 0.165, 0.4052], ["C", "2a", 0.2032, 0.8081, 0.3897], ["C", "2a", 0.217, 0.8554, 0.7189], ["C", "2a", 0.3012, 0.0425, 0.4522], ["C", "2a", 0.3224, 0.9292, 0.8851], ["C", "2a", 0.3433, 0.9495, 0.7832], ["H", "2a", 0.061, 0.1364, 0.1115], ["H", "2a", 0.0717, 0.6291, 0.3183], ["H", "2a", 0.156, 0.8049, 1.0036], ["H", "2a", 0.1918, 0.2326, 0.8317], ["H", "2a", 0.228, 0.4687, 0.8452], ["H", "2a", 0.2465, 0.2588, 0.4374], ["H", "2a", 0.2377, 0.8716, 0.6395], ["H", "2a", 0.3185, 0.762, 0.4547], ["H", "2a", 0.4593, 0.037, 0.7543], ["O", "2a", 0.4559, 0.0265, 0.5319], ["Cl", "2a", 0.4847, 0.0468, 0.9657]], "relaxed_in": "r²SCAN+rVV10", "starting_structure": "a measured one from the Crystallography Open Database"}, "ground_state": {"method": "r²SCAN+rVV10", "program": "dft", "energy_above_hull_meV_per_atom": 230, "magnetic_order": "none"}, "notes_on_the_results": {"notes": ["Every transition is moved up by 0.69 eV, which makes the least direct gap 2.46 eV, as in HSE06. That is also its band gap.", "The transition across r²SCAN+rVV10's least direct gap, at the zone-boundary point k = (0, 0, 0.5), is weak: its Kane energy 2|p|²/m is 0.09 eV, as a mean over polarisations. That is summed over the 2 transitions within about 0.03 eV of the lowest. The first transition at that point whose mean Kane energy is 1 eV or more lies 1.37 eV higher.", "Some polarisation reaches 1 per μm at 2.46 eV, and at 3.23 eV all of them do, a spread of 0.77 eV. The first polarisation lies at 24° from c and the last at 15° from a, 82° apart.", "Up to 9 eV, the mean ε₂, smoothed by 0.1 eV, has 5 peaks, of which the lowest in energy and the most prominent are 4.6 at 3.9 eV, 4.7 at 5.0 eV, 5.4 at 6.1 eV and 1.3 at 7.5 eV.", "The mean index rises by 0.1424 from 656 to 486 nm, for an Abbe number of 7.7, which doesn't count, since the crystal absorbs at or near those wavelengths.", "Sunlight (AM1.5G) offers 6.7 mA/cm² above the band gap of 2.46 eV, of which a film 500 nm thick on a mirror, with no reflection at its front, absorbs 6.3. With only the radiative loss of a perfect absorber with that gap, a film's efficiency would be 12.6%.", "The remaining notes are on the crystal's structure and ground state.", "Its volume ends 6% smaller than in the measured structure from which it began. The calculation leaves out thermal and zero-point expansion.", "In our tests on crystals of molecules, so narrow a gap in r²SCAN+rVV10 was typically 25 to 40% narrower than HSE06's, which may itself be too narrow."]}, "run_times": {"this_property": ["HSE06 single point with band energies (52 atoms, 24 k-points, bands at 4 k-points): 27 s on 32 vCPUs (AMD EPYC).", "r²SCAN+rVV10 single point with independent-particle optics (52 atoms, 32 k-points, 209 bands, k·p interpolation between the k-points): 42 s on 16 vCPUs (AMD EPYC).", "r²SCAN+rVV10 single point with independent-particle optics (52 atoms, 32 k-points, 1 k-point for the optics, 68 empty bands): 31 s on 16 vCPUs (AMD EPYC).", "Together these used 34 vCPU-minutes."]}}